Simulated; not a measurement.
{"case": "H as an interstitial at the interface of NiSi₂(001) on Si(001)", "method": "The results below are calculated by density functional theory, and not measured. Each follows the name of its functional. The learned potential PET-MAD relaxed 205 starting structures. From its lowest, the roomiest holes and displacements of the best, r²SCAN in our DFT code (PAW, 500 eV, Gaussian smearing of 0.1 eV) relaxed 33 to 0.02 eV/Å on a shifted 3×3 k-mesh, and gave the listed sites' values on 6×6. The slab has a dipole correction. Its two ends are held, at the distance that PET-MAD's relaxation or else the clean cell gave, unless r²SCAN's stress across it was over 0.3 GPa and so reset that. HSE06, also in our DFT code, ran on the whole cell at r²SCAN's structures. Its value is its difference from r²SCAN on 4×4, added to r²SCAN's. Taking that on 3×3 instead moves the energies and shifts that are given by up to 0.03 eV. For 3 of HSE06's sites our DFT code warned that a state with a gap or unpaired electrons might lie lower, which wasn't pursued. Band edges are the bulk crystal's in the same functional, placed in the cell by the potential at its atoms. For the lower density, only each region's lowest site, and any undistorted rival of a distorted one, were relaxed again by r²SCAN in a wider cell, with spin where they had it and values on 3×3. The meshes leave a change of under about 0.03 eV between the densities unresolved. A site has spin only where a moment is given. Nothing has spin–orbit coupling.", "check_against_measurements": "This method failed its check against measurements: r²SCAN missed 14 segregation and partition energies at silicides and germanides by 0.46 eV (root mean square), against 0.28 eV for guessing zero, though nearly all of those rest on one study each and about half weren't at equilibrium. Its shifts at the lowest site missed 22 measured changes in the effective barrier, mostly at unknown densities of dopant, by 0.26 eV, against 0.29 eV for guessing no change, and had the right sign for only 11 of the 15 that were 0.1 eV or more. No measurement tested the segregation energy from the semiconductor's interior, which site is lowest, the barriers themselves, or any value in HSE06 or at the lower density.", "numerical_checks": "In 24 cases at contacts, r²SCAN single points in VASP came within 0.08 eV of our DFT code's for one segregation energy each and any shift, and a finer k-mesh moved those by up to 0.04 eV. A longer search found no lower site for that energy but for a form of Se in Si that only a dense sheet can take. A slab thinner by a fifth moved four dopants' energies at one contact by up to 0.07 eV from the semiconductor's interior and 0.13 eV from the metal's.", "limits": "This is one ordered interface at 0 K, with one dopant atom in each cell. It has no steps, dislocations, vacancies, clusters or second phases, which can dominate a real sample, and nothing tests whether so much of the dopant would dissolve.", "interface": "Calculated figures here are r²SCAN's, unless another method is named. NiSi₂ (fluorite type, space group Fm-3m, with a = 5.39 Å before straining) is laid with its (001) face on Si(001), and its [1 0 0] direction along the semiconductor's [1 0 0]. The semiconductor has r²SCAN's own lattice, and the contact is strained to fit it, by +1.1% both along that direction and across it. The Si ends in a plane of 4 Si, with 2 bonds between those atoms. The next plane has 4 Ni, and the one over it 8 Si. The bonds from the semiconductor to the contact, up to 1.2 times the sum of the covalent radii, are 12 Si–Ni of 2.35 to 2.36 Å and 4 Si–Si of 2.52 Å. Each Ni atom at the interface has seven Si neighbours. The slab has 30 Å of the semiconductor under 16 Å of the contact. The contact's far face is held on the strained crystal's sites, and is bare. Hydrogen closes every bond of the semiconductor's far face. The learned potential PET-MAD searched over where each crystal ends and how the two lie, with single atoms of Ni and Si added or removed, and r²SCAN relaxed 7 of its lowest structures. The lowest of those was taken. Short anneals with that potential then found no lower arrangement of the same atoms. The search may have missed a lower structure, and kept only abrupt ones, so any mixing or further reaction of the two crystals is left out. The structure wasn't compared with a measured one.", "definitions": "The segregation energy is that of the cell with H on the lowest site found at the interface, less that with it on the lowest found in one side's interior, both as an interstitial. It is negative where the dopant prefers the interface, which reaches from about 3.8 Å under the boundary to 3.8 Å over it. The boundary is the height at which Si, below, meets NiSi₂. The energies in sites count from that lowest site at the interface. Every cell is neutral and has one dopant, so in an interior too the dopants form a sheet. Its carriers can pass to the other side, 1 to 2 nm away, so that reference isn't a bulk crystal's at a set Fermi level. The shift is the doped cell's barrier for electrons less the clean cell's, from the electrostatic potential at the deep atoms of each side, so that it includes any band bending in the first 1 to 2 nm. The barrier for holes changes by as much the other way. A barrier lies between the Fermi level and a band edge of bulk Si, and is negative where the Fermi level is in that band. H was also tried in place of Ni or Si, with DFT only where the potential put that near the lowest. Sites that replace different atoms are compared at the chemical potentials that the crystals Si and NiSi₂ set.", "warnings": ["Some of these results are doubtful; see the notes after them."], "dopant_density_in_1e14_per_cm2": 1.69, "segregation_energy_eV": {"from the interior of Si": {"r2SCAN": -1.38, "HSE06": -1.49}, "from the interior of NiSi₂": {"r2SCAN": -1.59, "HSE06": -1.43}}, "electron_barrier_shift_eV": {"r2SCAN": -0.1, "HSE06": -0.08}, "lowest_site_at_the_interface": {"relaxed_in": "r2SCAN", "place": "the interface", "sort": "as an interstitial", "height_over_the_boundary_A": 0.2, "neighbours": "1 Ni at 1.59 Å and 1 Si at 1.68 Å"}, "partition_energy_eV": {"inside NiSi₂ less inside Si": {"r2SCAN": 0.22, "HSE06": -0.06}}, "barriers_eV": {"r2SCAN": {"clean": {"for electrons": 0.22, "for holes": 0.56}, "doped": {"for electrons": 0.12, "for holes": 0.66}}, "HSE06": {"clean": {"for electrons": 0.33, "for holes": 0.82}, "doped": {"for electrons": 0.25, "for holes": 0.9}}}, "at_a_lower_density_in_r2SCAN": {"dopant_density_in_1e14_per_cm2": 0.84, "segregation_energy_eV": {"from the interior of Si": -1.37, "from the interior of NiSi₂": -1.52}, "electron_barrier_shift_eV": -0.02, "neighbours_at_the_interface": "1 Ni at 1.61 Å and 1 Si at 1.68 Å"}, "over_all_sorts_of_site_in_r2SCAN": {"lowest_sort": {"at the interface": "as an interstitial", "inside Si": "as an interstitial", "inside NiSi₂": "in place of Si"}, "segregation_energy_eV": {"from the interior of Si": -1.38, "from the interior of NiSi₂": -0.62}, "electron_barrier_shift_eV": -0.1}, "sites": [{"relaxed_in": "r2SCAN", "place": "the interior of Si", "sort": "as an interstitial", "height_over_the_boundary_A": -16.1, "neighbours": "2 Si at 1.61 Å", "counts_as_the_interface": false, "energy_eV": {"r2SCAN": 1.38, "HSE06": 1.49}, "raises_the_upper_ends_levels_against_the_lowers_by_eV": {"r2SCAN": 0.24}}, {"relaxed_in": "r2SCAN", "place": "the interface", "sort": "as an interstitial", "height_over_the_boundary_A": -2.0, "neighbours": "2 Si at 1.60 to 1.86 Å", "counts_as_the_interface": true, "energy_eV": {"r2SCAN": 0.69}, "electron_barrier_shift_eV": {"r2SCAN": -0.15}}, {"relaxed_in": "r2SCAN", "place": "the interface", "sort": "as an interstitial", "height_over_the_boundary_A": -0.9, "neighbours": "2 Si at 1.62 to 1.63 Å", "counts_as_the_interface": true, "energy_eV": {"r2SCAN": 0.51}, "electron_barrier_shift_eV": {"r2SCAN": -0.17}}, {"relaxed_in": "r2SCAN", "place": "the interface", "sort": "as an interstitial", "height_over_the_boundary_A": 0.2, "neighbours": "1 Ni at 1.59 Å and 1 Si at 1.68 Å", "counts_as_the_interface": true, "energy_eV": {"r2SCAN": 0.0, "HSE06": 0.0}, "electron_barrier_shift_eV": {"r2SCAN": -0.1, "HSE06": -0.08}}, {"relaxed_in": "r2SCAN", "place": "the interface", "sort": "as an interstitial", "height_over_the_boundary_A": 0.4, "neighbours": "1 Ni at 1.61 Å and 1 Si at 1.63 Å", "counts_as_the_interface": true, "energy_eV": {"r2SCAN": 0.52}, "electron_barrier_shift_eV": {"r2SCAN": -0.1}}, {"relaxed_in": "r2SCAN", "place": "the interior of NiSi₂", "sort": "as an interstitial", "height_over_the_boundary_A": 8.3, "neighbours": "1 Si at 1.72 Å", "counts_as_the_interface": false, "energy_eV": {"r2SCAN": 1.59, "HSE06": 1.43}}, {"relaxed_in": "r2SCAN", "place": "the interior of NiSi₂", "sort": "in place of Si", "height_over_the_boundary_A": 10.0, "neighbours": "1 Ni at 1.56 Å", "replaces_atom": 133, "moved_off_that_site_A": 1.1, "counts_as_the_interface": false, "energy_eV": {"r2SCAN": 0.72}}, {"relaxed_in": "r2SCAN", "place": "the interior of NiSi₂", "sort": "in place of Si", "height_over_the_boundary_A": 10.7, "neighbours": "1 Ni at 1.58 Å and 1 Si at 1.66 Å", "replaces_atom": 133, "moved_off_that_site_A": 1.0, "counts_as_the_interface": false, "energy_eV": {"r2SCAN": 0.62}}, {"relaxed_in": "r2SCAN", "place": "the interior of NiSi₂", "sort": "as an interstitial", "height_over_the_boundary_A": 10.9, "neighbours": "1 Si at 1.68 Å", "counts_as_the_interface": false, "energy_eV": {"r2SCAN": 1.62}}], "change_in_an_electrons_potential_energy": {"about": "In r²SCAN, with the dopant on that lowest site: the median over the other atoms in slices of 4 Å, against the deep atoms of Si.", "height_over_the_boundary_A": [-30, -26, -22, -18, -14, -10, -6, -2, 2, 6, 10, 14, 16], "eV": [0.0, 0.0, 0.0, 0.0, 0.0, 0.0, 0.0, -0.01, -0.01, 0.07, 0.09, 0.1, 0.09]}, "structures": {"about": "Cartesian positions in Å, both relaxed in r²SCAN. The doped one has the lowest site at the interface, and began with the dopant in a hole of the clean one. Atoms count from 1.", "cell": [[7.6993, 0.0, 0.0], [0.0, 7.6993, 0.0], [0.0, 0.0, 61.0305]], "boundary_z": 38.14, "held_atoms": [1, 2, 9, 10, 17, 18, 25, 26, 33, 34, 35, 36, 37, 38, 39, 40, 138, 139, 140, 150, 151, 152, 162, 163, 164, 174, 175, 176], "clean": ["Si 1.605 5.766 7.875", "Si 1.954 7.692 9.158", "Si 3.874 3.843 10.519", "Si 3.837 5.768 11.878", "Si 5.762 1.918 13.238", "Si 5.764 3.843 14.598", "Si 7.689 7.693 15.960", "Si 7.689 1.918 17.321", "Si 1.605 1.918 7.873", "Si 1.954 3.842 9.160", "Si 3.874 7.692 10.517", "Si 3.837 1.917 11.878", "Si 5.762 5.768 13.238", "Si 5.764 7.693 14.599", "Si 7.689 3.843 15.959", "Si 7.689 5.768 17.320", "Si 5.455 5.767 7.873", "Si 5.803 7.692 9.158", "Si 0.024 3.843 10.519", "Si 7.687 5.768 11.878", "Si 1.912 1.918 13.238", "Si 1.915 3.843 14.598", "Si 3.840 7.693 15.960", "Si 3.839 1.918 17.321", "Si 5.455 1.919 7.874", "Si 5.803 3.843 9.160", "Si 0.025 7.692 10.517", "Si 7.687 1.918 11.877", "Si 1.912 5.768 13.238", "Si 1.915 7.693 14.599", "Si 3.840 3.843 15.959", "Si 3.839 5.768 17.320", "H 0.132 5.765 7.675", "H 2.170 5.764 6.501", "H 2.172 1.920 6.500", "H 0.132 1.916 7.671", "H 3.982 5.768 7.669", "H 6.023 5.765 6.500", "H 3.982 1.919 7.673", "H 6.021 1.920 6.501", "Si 1.915 5.768 18.681", "Si 1.914 7.693 20.042", "Si 3.839 3.845 21.403", "Si 3.839 5.769 22.766", "Si 5.764 1.919 24.123", "Si 5.764 3.841 25.486", "Si 7.689 -0.001 26.847", "Si 7.689 1.920 28.216", "Si 1.914 5.770 29.558", "Si 1.915 7.683 30.930", "Si 3.839 3.857 32.290", "Si 1.915 1.919 18.682", "Si 1.914 3.844 20.042", "Si 3.839 7.692 21.403", "Si 3.839 1.919 22.762", "Si 5.764 5.769 24.128", "Si 5.764 7.696 25.486", "Si 7.689 3.841 26.847", "Si 7.689 5.769 28.200", "Si 1.914 1.920 29.580", "Si 1.915 3.857 30.930", "Si 3.839 7.684 32.290", "Si 5.764 5.768 18.681", "Si 5.764 7.692 20.042", "Si 7.689 3.845 21.403", "Si 7.689 5.769 22.766", "Si 1.914 1.919 24.123", "Si 1.914 3.841 25.486", "Si 3.839 -0.001 26.847", "Si 3.839 1.920 28.216", "Si 5.764 5.770 29.558", "Si 5.764 7.683 30.930", "Si 7.689 3.857 32.290", "Si 5.764 1.919 18.682", "Si 5.764 3.844 20.042", "Si 7.689 7.692 21.403", "Si 7.689 1.919 22.762", "Si 1.914 5.769 24.128", "Si 1.914 7.696 25.486", "Si 3.839 3.841 26.847", "Si 3.839 5.769 28.200", "Si 5.764 1.920 29.580", "Si 5.764 3.857 30.930", "Si 7.689 7.684 32.290", "Si 3.840 5.770 33.678", "Si 5.764 1.921 34.971", "Si 5.764 3.827 36.367", "Si 7.689 0.737 37.565", "Si 3.839 1.921 33.624", "Si 5.764 5.771 35.049", "Si 5.764 0.015 36.367", "Si 7.689 3.105 37.565", "Si 7.689 5.770 33.678", "Si 1.915 1.921 34.971", "Si 1.915 3.827 36.367", "Si 3.840 0.737 37.565", "Si 7.689 1.921 33.624", "Si 1.915 5.771 35.049", "Si 1.915 0.015 36.367", "Si 3.840 3.104 37.565", "Ni 1.915 0.035 38.733", "Si 3.840 7.684 39.985", "Si 1.915 1.921 40.026", "Ni 7.689 5.771 41.336", "Si 1.915 5.771 42.599", "Si 7.689 7.688 42.652", "Ni 5.764 3.857 43.964", "Ni 1.915 3.807 38.733", "Si 3.840 3.857 39.985", "Si 1.915 5.770 39.889", "Ni 7.689 1.921 41.373", "Si 1.915 1.921 42.646", "Si 7.689 3.854 42.652", "Ni 5.764 7.684 43.964", "Ni 5.764 0.035 38.733", "Si 7.689 7.684 39.985", "Si 5.764 1.921 40.026", "Ni 3.840 5.771 41.336", "Si 5.764 5.771 42.599", "Si 3.840 7.688 42.652", "Ni 1.915 3.857 43.964", "Ni 5.764 3.807 38.733", "Si 7.689 3.857 39.985", "Si 5.765 5.770 39.889", "Ni 3.840 1.921 41.373", "Si 5.764 1.921 42.646", "Si 3.840 3.854 42.652", "Ni 1.915 7.684 43.964", "Si 7.689 3.852 45.272", "Si 5.765 5.771 45.273", "Ni 3.840 1.921 46.573", "Si 5.765 1.921 47.893", "Si 3.840 3.845 47.899", "Ni 1.915 -0.001 49.179", "Si 3.840 7.697 50.515", "Si 1.915 1.921 50.517", "Ni 7.690 5.771 51.781", "Si 1.915 5.771 53.204", "Si 7.689 7.696 53.204", "Ni 5.765 3.846 54.531", "Si 7.689 7.689 45.272", "Si 5.764 1.921 45.265", "Ni 3.840 5.771 46.588", "Si 5.765 5.771 47.899", "Si 3.840 7.696 47.899", "Ni 1.915 3.843 49.179", "Si 3.840 3.844 50.515", "Si 1.915 5.771 50.514", "Ni 7.690 1.921 51.784", "Si 1.915 1.921 53.204", "Si 7.689 3.846 53.204", "Ni 5.765 7.695 54.531", "Si 3.840 3.852 45.272", "Si 1.915 5.771 45.273", "Ni 7.689 1.921 46.573", "Si 1.915 1.921 47.893", "Si 7.689 3.845 47.899", "Ni 5.765 -0.001 49.179", "Si 7.689 7.697 50.515", "Si 5.765 1.921 50.517", "Ni 3.840 5.771 51.781", "Si 5.765 5.771 53.204", "Si 3.840 7.696 53.204", "Ni 1.915 3.846 54.531", "Si 3.840 7.689 45.272", "Si 1.915 1.921 45.265", "Ni 7.689 5.771 46.588", "Si 1.915 5.771 47.899", "Si 7.689 7.696 47.899", "Ni 5.765 3.843 49.179", "Si 7.689 3.844 50.515", "Si 5.765 5.771 50.514", "Ni 3.840 1.921 51.784", "Si 5.765 1.921 53.204", "Si 3.840 3.846 53.204", "Ni 1.915 7.695 54.531"], "doped": ["Si 1.605 5.766 7.875", "Si 1.954 7.692 9.158", "Si 3.874 3.843 10.519", "Si 3.838 5.768 11.877", "Si 5.763 1.918 13.237", "Si 5.766 3.843 14.597", "Si 7.691 7.693 15.958", "Si 7.691 1.919 17.319", "Si 1.605 1.918 7.873", "Si 1.954 3.842 9.160", "Si 3.874 7.692 10.517", "Si 3.838 1.917 11.877", "Si 5.763 5.768 13.237", "Si 5.766 7.693 14.598", "Si 7.691 3.843 15.958", "Si 7.691 5.768 17.318", "Si 5.455 5.767 7.873", "Si 5.803 7.692 9.158", "Si 0.024 3.843 10.518", "Si 7.688 5.768 11.877", "Si 1.913 1.918 13.237", "Si 1.916 3.843 14.597", "Si 3.841 7.693 15.958", "Si 3.842 1.919 17.319", "Si 5.455 1.919 7.874", "Si 5.803 3.843 9.160", "Si 0.025 7.692 10.517", "Si 7.687 1.918 11.877", "Si 1.913 5.768 13.237", "Si 1.916 7.693 14.598", "Si 3.841 3.843 15.958", "Si 3.842 5.768 17.318", "H 0.132 5.765 7.675", "H 2.170 5.764 6.501", "H 2.172 1.920 6.500", "H 0.132 1.916 7.671", "H 3.982 5.768 7.669", "H 6.023 5.765 6.500", "H 3.982 1.919 7.673", "H 6.021 1.920 6.501", "Si 1.917 5.768 18.679", "Si 1.917 7.693 20.040", "Si 3.842 3.845 21.401", "Si 3.843 5.769 22.763", "Si 5.768 1.919 24.120", "Si 5.768 3.841 25.483", "Si 7.694 -0.002 26.843", "Si 7.694 1.919 28.213", "Si 1.920 5.769 29.554", "Si 1.920 7.681 30.927", "Si 3.846 3.857 32.283", "Si 1.917 1.919 18.680", "Si 1.917 3.844 20.040", "Si 3.842 7.692 21.401", "Si 3.843 1.919 22.759", "Si 5.768 5.769 24.125", "Si 5.768 7.696 25.483", "Si 7.693 3.840 26.844", "Si 7.695 5.769 28.196", "Si 1.919 1.918 29.577", "Si 1.920 3.855 30.925", "Si 3.846 7.681 32.288", "Si 5.767 5.768 18.679", "Si 5.767 7.693 20.040", "Si 7.692 3.845 21.401", "Si 7.693 5.769 22.763", "Si 1.918 1.919 24.119", "Si 1.919 3.841 25.483", "Si 3.844 -0.001 26.843", "Si 3.844 1.919 28.213", "Si 5.769 5.770 29.551", "Si 5.770 7.681 30.926", "Si 7.694 3.857 32.284", "Si 5.766 1.919 18.680", "Si 5.767 3.844 20.040", "Si 7.692 7.692 21.401", "Si 7.692 1.919 22.759", "Si 1.918 5.769 24.125", "Si 1.919 7.697 25.482", "Si 3.844 3.840 26.844", "Si 3.844 5.769 28.195", "Si 5.769 1.919 29.577", "Si 5.770 3.859 30.923", "Si 7.694 7.681 32.288", "Si 3.844 5.766 33.676", "Si 5.771 1.917 34.972", "Si 5.771 3.820 36.371", "Si 7.689 0.724 37.553", "Si 3.852 1.921 33.615", "Si 5.770 5.759 35.043", "Si 5.771 0.001 36.359", "Si 7.698 3.086 37.565", "Si 7.696 5.767 33.676", "Si 1.922 1.934 34.948", "Si 1.922 3.817 36.363", "Si 3.855 0.724 37.552", "Si 7.689 1.921 33.615", "Si 1.920 5.769 35.049", "Si 1.921 0.035 36.334", "Si 3.845 3.085 37.564", "Ni 1.922 -0.063 38.703", "Si 3.859 7.703 39.986", "Si 1.922 1.851 40.010", "Ni 7.720 5.779 41.311", "Si 1.922 5.769 42.638", "Si 7.702 7.687 42.648", "Ni 5.771 3.861 43.937", "Ni 1.923 3.731 38.739", "Si 3.850 3.843 39.981", "Si 1.921 5.691 39.951", "Ni 7.702 1.918 41.367", "Si 1.922 1.916 42.645", "Si 7.706 3.854 42.637", "Ni 5.771 7.671 43.950", "Ni 5.772 0.029 38.732", "Si 7.685 7.702 39.986", "Si 5.772 1.918 40.019", "Ni 3.823 5.780 41.311", "Si 5.771 5.769 42.568", "Si 3.840 7.688 42.648", "Ni 1.921 3.847 43.973", "Ni 5.772 3.802 38.731", "Si 7.693 3.843 39.981", "Si 5.772 5.768 39.881", "Ni 3.841 1.919 41.367", "Si 5.771 1.915 42.634", "Si 3.836 3.854 42.637", "Ni 1.921 7.686 43.975", "Si 7.690 3.848 45.268", "Si 5.770 5.764 45.269", "Ni 3.853 1.918 46.569", "Si 5.770 1.919 47.897", "Si 3.846 3.840 47.898", "Ni 1.919 -0.001 49.174", "Si 3.842 7.697 50.514", "Si 1.917 1.919 50.516", "Ni 7.692 5.771 51.781", "Si 1.915 5.771 53.204", "Si 7.689 7.696 53.204", "Ni 5.765 3.846 54.531", "Si 7.691 7.684 45.273", "Si 5.770 1.919 45.248", "Ni 3.848 5.765 46.587", "Si 5.770 5.768 47.900", "Si 3.847 7.693 47.896", "Ni 1.919 3.839 49.176", "Si 3.842 3.844 50.514", "Si 1.917 5.769 50.512", "Ni 7.691 1.920 51.785", "Si 1.915 1.921 53.204", "Si 7.689 3.846 53.204", "Ni 5.765 7.695 54.531", "Si 3.852 3.848 45.268", "Si 1.921 5.766 45.284", "Ni 7.687 1.918 46.569", "Si 1.920 1.920 47.887", "Si 7.691 3.840 47.898", "Ni 5.768 -0.003 49.181", "Si 7.694 7.697 50.514", "Si 5.766 1.919 50.517", "Ni 3.840 5.771 51.781", "Si 5.765 5.771 53.204", "Si 3.840 7.696 53.204", "Ni 1.915 3.846 54.531", "Si 3.850 7.684 45.273", "Si 1.920 1.920 45.271", "Ni 7.692 5.765 46.587", "Si 1.920 5.768 47.898", "Si 7.690 7.693 47.896", "Ni 5.768 3.842 49.182", "Si 7.693 3.844 50.514", "Si 5.766 5.769 50.515", "Ni 3.841 1.920 51.785", "Si 5.765 1.921 53.204", "Si 3.840 3.846 53.204", "Ni 1.915 7.695 54.531", "H 1.924 6.088 38.322"]}, "notes_on_the_results": {"warnings": ["On some of the other sites r²SCAN's Fermi level reaches a band edge, which limits their shifts.", "Inside NiSi₂, r²SCAN puts H 0.98 eV lower in place of Si, so the main value from there isn't counted from its lowest site."]}, "run_times": ["r²SCAN relaxation in our DFT code, 38 runs (176 to 353 atoms): 171 to 1,068 s each on 16 vCPUs (AMD EPYC, Intel Xeon).", "search of the dopant's sites with the learned potential PET-MAD (176 atoms): 600 s on 16 vCPUs (Intel Xeon).", "r²SCAN single point in our DFT code, 22 runs (2 to 352 atoms): 3 to 783 s each on 16 vCPUs (AMD EPYC).", "run in our DFT code that needed a larger machine (177 atoms): 1,402 s on 16 vCPUs (AMD EPYC).", "r²SCAN relaxation in our DFT code (177 atoms): 864 s on 32 vCPUs (AMD EPYC).", "HSE06 single point in our DFT code, 4 runs (176 to 177 atoms): 414 to 900 s each on 60 vCPUs (AMD EPYC, Intel Xeon).", "HSE06 single point in our DFT code, 4 runs (176 to 177 atoms): 366 to 555 s each on 32 vCPUs (AMD EPYC).", "r²SCAN single point in our DFT code, 3 runs (353 atoms): 359 to 477 s each on 32 vCPUs (AMD EPYC).", "r²SCAN band edges of a bulk crystal in our DFT code, 2 runs (2 atoms): 5 s each on 16 vCPUs (AMD EPYC).", "HSE06 band edges of a bulk crystal in our DFT code (2 atoms): 7 s on 16 vCPUs (AMD EPYC)."]}